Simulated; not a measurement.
{"formula": "LiAgPuBr6", "space_group": "P-31c", "property": "magnetic ground state among collinear orders", "method": {"name": "r²SCAN+rVV10", "program": "dft", "known_error": "On compounds of Ce, Yb and the actinides in our tests, it told rightly whether a magnet has a net moment or is an antiferromagnet in 29 of 41, and gave moments to 30 of 43 that have no magnetic order."}, "notes": ["The moments are spins alone, and a site's is that within a sphere whose radius is about 0.4 of its atom's shortest bond.", "The values with spin–orbit coupling rest on a further run, with no atom moved and the spins started along c. All the others leave it out. A small change in an actinide's spin doesn't show that the coupling matters little.", "A partly filled 5f shell has several states in r²SCAN, and a calculation can end in one that is up to 0.1 eV per atom above the lowest, with another gap and another ranking of the magnetic orders.", "The moments on plutonium are the spins alone, without the orbital moment, which opposes the spin and is usually as large or larger. The real moments on plutonium, and their order, may be quite different, or they may vanish. With five 5f electrons plutonium's real moment is about 1 μB at most, and with six it is zero, so a larger spin here doesn't mean a larger real moment.", "r²SCAN puts the filled 5f levels of plutonium too high and the empty ones too low, so the real gap may be much wider than r²SCAN's, as it was by 1.5 to 2 eV in our tests of three dioxides."], "caution": "Some of these results are doubtful; see the notes after them.", "structure": {"cell": {"a": 6.81, "c": 12.769}, "sites": [["Li", "2c", "1/3", "2/3", 0.25], ["Ag", "2b", 0, 0, 0], ["Pu", "2d", "2/3", "1/3", 0.25], ["Br", "12i", 0.0035, 0.3472, 0.1246]], "relaxed_in": "r²SCAN+rVV10", "starting_structure": "a calculated one from the Alexandria database"}, "values": {"magnetic_order": "ferromagnetic", "kind_of_order_is_decided_in_this_method": true, "net_moment_μB_per_formula_unit": 4.0, "magnetisation_T": 0.18, "site_moments_μB": {"Pu": 4.07, "Br": -0.04}, "with_spin_orbit": {"sizes_of_spin_moments_μB": {"Pu": 3.85}, "net_spin_moment_μB_per_formula_unit": 3.87}, "without_it_on_the_same_k_points": {"sizes_of_spin_moments_μB": {"Pu": 4.07}, "net_spin_moment_μB_per_formula_unit": 4.0}, "list_of_orders": [{"order": "parallel spins", "energy_meV_per_magnetic_atom": 0}, {"order": "spins opposed in none of the Pu–Pu pairs at 6.81 Å and half at 7.50 Å", "energy_meV_per_magnetic_atom": 1.4}, {"order": "spins opposed in 2/3 of the Pu–Pu pairs at 6.81 Å and 1/3 at 7.50 Å", "energy_meV_per_magnetic_atom": 1.5}, {"order": "spins opposed in 2/3 of the Pu–Pu pairs at 6.81 Å and half at 7.50 Å", "energy_meV_per_magnetic_atom": 1.9}]}, "ground_state": {"method": "r²SCAN+rVV10", "program": "dft", "energy_above_hull_meV_per_atom": 10}, "notes_on_the_results": {"notes": ["By their coarse meshes of k-points, the list's energies can be several meV off.", "This is the lowest state found from six collinear starts. The list's distances and energies, per Pu, are from rougher runs with fewer k-points, on the structure relaxed from parallel spins. With the full k-points, and relaxed only where that promised a gain, the best other state lies 1.4 meV per Pu higher. The list leaves out further states, from +2.1 up."]}}